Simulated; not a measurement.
{"material": "amorphous Si₆₀Zn₄₀ oxide", "nominal_atomic_percent": {"O": 61.54, "Si": 23.08, "Zn": 15.38}, "how_its_cells_were_made": "The learned potential PET-MAD-S 1.6 cooled 6 melts of about 100 atoms (starting temperature 3700 to 4300 K) at 81 to 94 K/ps, with its pressure corrected to DFT's, to 45% of their starting temperature, and then to 300 K in a few ps. VASP, in r²SCAN+rVV10 without spin, then relaxed each glass's atoms and volume at 0 K. Springs kept the hot anions from pairing. So fast a quench leaves more disorder than a real glass has, and the composition may really crystallise or unmix.", "cell": "Number 6 of 6. One cell's values scatter about the glass's.", "atoms_in_the_cell": {"O": 61, "Si": 23, "Zn": 15}, "structure": {"method": "A learned potential's quench, last relaxed in r²SCAN+rVV10 by our DFT code.", "cubic_cell_side_angstrom": 10.872, "positions_angstrom": {"O": [[5.89, 7.39, 0.88], [10.51, 0.1, 6.14], [1.52, 4.02, 8.7], [6.84, 6.4, 5.08], [5.43, 9.49, 10.11], [0.81, 4.34, 6.15], [9.72, 0.18, 3.07], [3.46, 8.51, 0.6], [1.17, 7.68, 9.89], [0.88, 8.79, 5.18], [9.51, 6.4, 4.65], [5.02, 10.14, 5.13], [9.52, 7.44, 10.26], [1.82, 3.42, 0.96], [10.16, 3.04, 7.99], [5.13, 7.27, 6.89], [1.81, 10.22, 9.73], [3.49, 4.39, 5.49], [4.78, 7.09, 9.5], [2.89, 5.31, 10.47], [10.61, 6.14, 8.17], [1.84, 6.09, 1.78], [7.7, 1.76, 3.74], [8.95, 0.98, 8.47], [4.3, 0.84, 10.83], [0.16, 1.48, 9.97], [0.51, 9.12, 7.78], [1.58, 2.01, 6.99], [4.95, 5.89, 2.8], [4.64, 2.21, 6.5], [10.36, 9.95, 0.0], [1.61, 0.51, 1.13], [0.9, 8.52, 2.69], [5.76, 4.69, 6.77], [3.89, 3.25, 9.18], [1.79, 3.03, 4.06], [0.24, 5.39, 10.74], [3.0, 8.38, 8.09], [10.11, 2.26, 4.66], [7.55, 2.42, 6.25], [7.11, 10.38, 7.22], [4.64, 10.53, 2.5], [3.22, 8.65, 3.75], [3.32, 5.71, 7.92], [6.92, 3.68, 1.32], [7.62, 6.65, 7.48], [5.79, 8.33, 3.34], [4.27, 0.19, 8.22], [9.39, 2.63, 2.0], [8.27, 9.49, 9.28], [1.76, 5.86, 4.35], [9.38, 8.51, 6.32], [8.14, 4.28, 4.28], [4.22, 2.57, 2.01], [7.58, 6.42, 2.69], [7.4, 1.11, 1.12], [1.87, 0.09, 3.9], [8.13, 8.93, 1.03], [5.75, 3.4, 4.48], [6.53, 0.81, 9.42], [8.74, 2.83, 10.36]], "Si": [[2.98, 4.59, 9.03], [9.72, 2.16, 9.3], [6.09, 7.04, 2.43], [4.71, 9.49, 3.75], [0.72, 0.14, 10.7], [8.07, 2.63, 1.0], [10.75, 6.57, 9.67], [4.87, 8.11, 10.75], [5.06, 0.11, 9.61], [10.71, 9.41, 6.33], [7.68, 0.01, 8.65], [4.04, 7.14, 8.08], [1.64, 4.97, 0.62], [1.69, 9.39, 3.86], [9.34, 1.71, 3.36], [0.79, 3.36, 7.43], [7.33, 2.95, 4.77], [1.93, 4.36, 4.95], [9.06, 8.93, 10.63], [6.34, 6.19, 6.59], [4.87, 3.65, 5.86], [1.66, 8.87, 8.84], [8.06, 5.88, 4.14]], "Zn": [[5.45, 0.41, 6.51], [3.29, 10.42, 1.11], [0.98, 1.35, 5.1], [1.67, 7.87, 1.01], [2.2, 2.12, 2.43], [5.44, 4.02, 2.45], [9.56, 6.54, 6.69], [0.26, 7.01, 3.88], [8.4, 10.48, 1.95], [3.64, 2.75, 0.16], [5.6, 1.2, 1.76], [3.3, 1.82, 7.86], [3.19, 6.49, 3.22], [7.71, 8.56, 7.28], [9.19, 1.48, 6.32]]}}, "density": {"method": "The volume that VASP's r²SCAN+rVV10 gave after the learned potential's quench.", "known_error": "It was 4% from the measured density (root mean square) in 45 oxide glasses and dense films.", "g_per_cm3": 3.36}, "thermal_conductivity": {"method": "Calculated by the harmonic theory of Allen and Feldman, in r²SCAN+rVV10 without spin, by our plane-wave PAW DFT code. That relaxed the cell's atoms again at its volume, to 0.003 eV/Å, and found its force constants by perturbation theory, at 500 eV and Γ. They were interpolated to 4×4×4 wavevectors, with the long-ranged forces of the Born charges. A mode's diffusivity sums its couplings to the others by the heat flux, and we gave that sum's delta function a Gaussian's standard deviation of 1.4 meV, which is four spacings of the lower half of the modes. The modes have Bose–Einstein statistics, and the structure is frozen at every temperature. Anharmonicity, the long free paths of sound waves, any electrons' heat and a film's interfaces are left out.", "known_error": "It usually reads low, and it failed its check on films. For about 55 bulk oxide glasses at room temperature, it gave a median 0.8 of the measured value, and 0.65 to 1.1 for eight in ten. About a quarter of those were measured as diffusivities, which we multiplied by our own heat capacities. For 19 oxide and nitride films the median was 0.8 too, but that range was 0.5 to 1.6, and it predicted the changes between one laboratory's films no better than assuming none. In–Zn and In–Ga–Zn oxides read 0.45 to 0.75, and no oxide of Hf or Zr could be checked. Other temperatures are nearly unchecked, and the cold values can be much lower still, as Si₃N₄'s was at 100 K.", "at_300_k_w_per_m_k": 0.672, "along_x_y_and_z_at_300_k_w_per_m_k": [0.698, 0.662, 0.656], "by_temperature_w_per_m_k": {"100 K": 0.364, "150 K": 0.484, "200 K": 0.566, "250 K": 0.626, "300 K": 0.672, "400 K": 0.736, "500 K": 0.777, "600 K": 0.804}}, "dielectric_response": {"method": "Perturbation theory in r²SCAN+rVV10 by our DFT code, on a shifted 2×2×2 mesh, with the ions' part from the harmonic modes at Γ. One soft mode can dominate that part in a cell.", "known_error": "These weren't themselves checked against measurements. In 356 oxide cells both constants were a median 2% above those of a method in VASP, whose static constant erred by about 25% against measured oxides. That one was 1.6 to 1.8 times too high for five of nine films with much La or Zr, and only 0.4 to 0.6 of the four highest measured constants, those of Nb₂O₅, SrTa₂O₆, LaLuO₃ and a bismuth borate.", "electronic_dielectric_constant": 2.66, "static_dielectric_constant": 6.45, "mean_born_charges_e": {"O": -1.71, "Si": 3.19, "Zn": 2.04}}, "run_times": ["r²SCAN+rVV10 relaxation, perturbation theory with a field and Allen–Feldman sums in our DFT code (99 atoms): 456 s on 16 vCPUs (AMD EPYC)."]}